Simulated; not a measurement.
{"formula": "LiZrPtTl", "space_group": "F-43m", "property": "effective masses", "method": {"name": "r²SCAN without spin–orbit coupling or phonons, as the bare bands' conductivity masses, averaged over each edge's carriers at 300 K", "program": "The DFT code and BoltzTraP2 26.3.1", "known_error": "In our tests against HSE06 with spin–orbit coupling, r²SCAN's mean masses were 8% off for the electrons of 12 semiconductors and 13% off for the holes of nine, which were mostly too light."}, "notes": ["The distance to the next band is the least at one k-point, among the states within 0.1 eV of the edge.", "Spin–orbit coupling on its heavy atoms can change the masses markedly.", "Coordinates of k are in the reciprocal axes of the conventional cell.", "The remaining notes are on the crystal's structure and ground state.", "In an intermetallic compound, boride, carbide or silicide of a transition metal, the gap in r²SCAN can be too wide as well as too narrow."], "structure": {"cell": {"a": 6.553}, "sites": [["Li", "4a", 0, 0, 0], ["Zr", "4c", 0.25, 0.25, 0.25], ["Pt", "4b", 0.5, 0.5, 0.5], ["Tl", "4d", 0.75, 0.75, 0.75]], "relaxed_in": "r²SCAN", "starting_structure": "a calculated one from the Open Quantum Materials Database"}, "values": {"electron_mass_mₑ": 1.3, "electron_density_of_states_mass_mₑ": 2.8, "effective_density_of_conduction_states_at_300_K_per_cm3": 1.2e+20, "conduction_bottom_at": "X", "distance_to_the_next_conduction_band_eV": 0.8, "hole_mass_mₑ": 0.63, "hole_density_of_states_mass_mₑ": 4.2, "effective_density_of_valence_states_at_300_K_per_cm3": 2.1e+20, "valence_top_at": "near k = (0.24, 0.24, 0)", "distance_to_the_next_valence_band_eV": 0.0}, "ground_state": {"method": "r²SCAN", "program": "dft", "energy_above_hull_meV_per_atom": 78, "magnetic_order": "none"}, "run_times": {"this_property": ["r²SCAN single point with band energies, 6 runs (4 atoms, 5×5×5 k-mesh): from 7 s (bands at 35 k-points) to 19 s (bands at 174 k-points) on 4 vCPUs (Intel Xeon), summing to 72 s.", "BoltzTraP2, band interpolation and Boltzmann transport (4 atoms, 4 bands, 660 irreducible k-points): 41 s on 4 vCPUs (AMD EPYC).", "Together these used 7.5 vCPU-minutes."]}}